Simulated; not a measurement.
{"formula": "Na3Li3Fe2F12", "space_group": "Ia-3d", "property": "orbital make-up of the electronic states", "method": {"name": "r²SCAN+U (U = 2.5 eV on Fe), with Löwdin's projections of the states", "program": "our DFT code", "known_error": "In our tests on eleven compounds of Cr to Ni, VASP's U, which acts on other orbitals than our DFT code's, gave the d states 1 to 9 points more of the valence edge, in one made the lowest empty state another band's, and moved the d states' centre up by up to 0.4 eV and the anion's p down by up to 0.6 in the five where those were compared, while another choice of orbitals often changes a share by 10 to 60% of itself."}, "notes": ["Our DFT code projects the states on free atoms' orbitals, made orthogonal by Löwdin's method, and our own script averages over energy, so counts and shares are approximate.", "A shell's centre is the mean energy of the middle 80% of its filled states, over all its element's atoms, and its marks are the means around their 10% and 90% points. Its count includes its share of the bonds, so a formally empty shell has one too.", "What a shell has below the lowest energy that is counted, as in the 2s bands of N, O and F, is left out, so its count can be short.", "Energies are from the valence-band top, and states are counted down to −12 eV. A shell may have gaps between its marks, so its centre is a mean and needn't be a level. Weight in a distant band can pull a mark far out, and the centre too.", "The U lowers the filled states of the shell that it acts on and raises the empty ones, so these figures depend on its size.", "The shares of the highest filled and the lowest empty state are means over any states that are degenerate with them. Those within 0.3 eV can differ, since a flatter band nearby can outweigh that state.", "The rest of the states lies in shells that aren't named, such as most elements' outer s, or in no orbital, as between the atoms. Most metals' empty p shells aren't projected on, so their neighbours' counts and shares take in part of that weight.", "The remaining notes are on the crystal's structure and ground state.", "In our tests on five chlorides and bromides, the gap in r²SCAN with a U was up to 1.5 eV too narrow. We have tested no fluoride, whose gap may be several eV too narrow.", "r²SCAN+U can choose the wrong magnetic order, or give one to a crystal that really has none."], "caution": "The crystal's structure or ground state is in some doubt; see the notes after the results.", "structure": {"cell": {"a": 12.309}, "sites": [["Na", "24c", 0.125, 0, 0.25], ["Li", "24d", 0.375, 0, 0.25], ["Fe", "16a", 0, 0, 0], ["F", "96h", 0.0303, 0.0505, 0.6464]], "relaxed_in": "r²SCAN+U (U = 2.5 eV on Fe)", "starting_structure": "a measured one from the Crystallography Open Database"}, "values": {"filled_shells": {"Fe 3d": {"electrons_per_atom": 5.5, "centre_eV": -4.9, "lower_mark_eV": -6.0, "upper_mark_eV": -1.0}, "F 2p": {"electrons_per_atom": 5.8, "centre_eV": -1.96, "lower_mark_eV": -3.5, "upper_mark_eV": -0.9}}, "shares_within_0.3_eV_of_the_valence_band_top_percent": {"F 2p": 73, "Fe 3d": 25, "the rest": 2}, "shares_within_0.3_eV_of_the_conduction_band_bottom_percent": {"Fe 3d": 92, "F 2p": 7, "the rest": 1}, "shares_of_the_highest_filled_state_percent": {"F 2p": 74, "Fe 3d": 25, "the rest": 2}, "shares_of_the_lowest_empty_state_percent": {"Fe 3d": 93, "F 2p": 6, "the rest": 1}}, "ground_state": {"method": "r²SCAN+U", "program": "our DFT code", "energy_above_hull_meV_per_atom": 0, "magnetic_order": "antiferromagnetic", "kind_of_order_is_decided_in_this_method": false}, "notes_on_the_results": {"notes": ["The remaining notes are on the crystal's structure and ground state.", "The magnetic order is undecided, since the lowest states are too close to rank with confidence.", "The gap depends on the order: in r²SCAN+U and on the same k-points, another state, with a net moment of 2.5 μB per formula unit, has a gap that is 0.09 eV narrower."]}, "run_times": {"this_property": ["Our DFT code, r²SCAN+U single point with density of states (80 atoms, 3×3×3 k-mesh, 7×7×7 k-mesh for the density of states, spin-polarised): 5.2 min on 16 vCPUs (AMD EPYC)."]}}